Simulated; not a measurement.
{"material": "Pnma SrRuO₃(010) on Fm-3m YSe(100)", "family": "joints between two conductors", "design": {"substrate": "YSe", "film": "SrRuO3", "fit": 1}, "method": "One abrupt interface between two stoichiometric slabs in vacuum, at 0 K, with the film strained to the substrate. Each crystal was relaxed beforehand in r²SCAN+rVV10 in VASP. The learned potential PET-MAD ranked its faces and endings, and with D3 chose the arrangement, and but for a ferromagnet set the film's thinning and inner displacements and each slab's far face, which DFT holds as they are. r²SCAN+rVV10 in our DFT code (PAW, 480 eV, dipole correction) relaxed up to 6 Å on each side of the interface, and the same atoms of each slab alone, for up to three pairs of endings. The values are those of the pair with the highest work of separation less what its two cuts cost in the potential.", "check_against_measurements": {"summary": "The works were compared with published values for 30 pairs. The 6 pairs of solid elements, whose values rest on estimated surface energies, were 0.27 J/m² off (root mean square), but the 24 of a metal on a carbide, nitride or boride, mostly measured as liquid drops and then raised by 28% (the median by which the solid metals' calculated surface energies exceed their liquids' measured surface tensions), were 1.3 J/m² too high on average, and their differences hardly beat predicting none (1.15 against 1.26 J/m²). The work functions of 41 faces, nearly all of elements, were 0.31 eV off, and 0.11 eV too low on average. Works between other compounds, and the distance, are unchecked. About a fifth of the library was added after this comparison: most of its magnets, ordered alloys and semimetals, every crystal of over 24 atoms, and those with Pr, Nd or a noble gas.", "properties": {"work of separation": {"bar": "missed, with an error in a change of 1.18 J/m², against a bar of 0.45 and 1.44 for predicting no change", "least_change_taken_as_resolved": "1.45 J/m²"}, "contact potential": {"bar": "missed, with an error in a change of 0.41 eV, against a bar of 0.30 and 0.82 for predicting no change", "least_change_taken_as_resolved": "0.45 eV"}}}, "warnings": ["Nothing tests whether the two crystals would react, or whether this interface could be grown. Other faces, endings or oxygen contents can give very different values."], "substrate": {"formula": "YSe", "space_group": "Fm-3m", "lattice_lengths_A": [5.742, 5.742, 5.742], "face": "(100)", "cells_in_the_ending": 1, "outer_planes_before_relaxing": "YSe, YSe at 2.9 Å", "bare_work_function_eV": 2.71}, "film": {"formula": "SrRuO3", "space_group": "Pnma", "lattice_lengths_A": [5.531, 7.848, 5.568], "face": "(010)", "cells_in_the_ending": 1, "outer_planes_before_relaxing": "Ru₂O₂, O₂ at 0.5 Å, Sr₂O₂ at 2.2 Å", "bare_work_function_eV": 4.97}, "fit": "1 cell of SrRuO₃(010) on 2 of YSe(100), with [001] along [001], in 33.0 Å² and 50 atoms; the film is strained by +3.8% and +3.1% in the plane and −3.8% along its normal", "values": {"work_of_separation_J_per_m2": 4.76, "shortest_distance_across_A": 2.14, "contact_potential_eV": 2.27}, "standard_errors": {}, "definitions": {"work_of_separation_J_per_m2": "The energy to part the interface into two relaxed slabs, with the film still strained.", "shortest_distance_across_A": "The shortest distance between an atom of the substrate and one of the film.", "contact_potential_eV": "The film's work function less the substrate's, on the bare faces that join."}, "search": ["the learned potential PET-MAD, with D3's dispersion, relaxed 32 placings of 2 pairs of endings, and has a work of separation of 4.72 J/m² for this one", "YSe ends, before relaxing and in one cell of its face, in YSe, YSe at 2.9 Å", "SrRuO₃ ends, before relaxing and in one cell of its face, in Ru₂O₂, O₂ at 0.5 Å, Sr₂O₂ at 2.2 Å", "in the search, ferromagnetic SrRuO₃ kept its bulk's structure throughout"], "other_endings": [], "bonding": "shortest distance across 2.14 Å (O–Y, the film's atom first); contacts within 1.17 times their covalent radii and 0.7 Å of both atoms' shortest: O–Y 18.2 per nm² at 2.14–2.38 Å, Ru–Se 6.1 per nm² at 2.56 Å", "structure": {"cell_A": [[4.06, 4.06, 0.0], [-4.06, 4.06, 0.0], [0.0, 0.0, 38.4]], "symbols": "Y Se Y Se Y Se Y Se Y Se Y Se Y Se Y Se Y Se Y Se Sr Sr O O O O Ru Ru O O Sr Sr O O O O Ru Ru O O Sr Sr O O O O Ru Ru O O", "substrate_atoms": 20, "positions_from_the_learned_potential_A": [[-0.0, 8.12, 7.79], [-2.03, 6.09, 7.39], [-2.03, 6.08, 10.37], [-0.0, 8.12, 10.51], [0.0, 0.0, 13.31], [-2.03, 6.09, 13.31], [2.03, 2.06, 16.15], [0.0, 0.02, 16.21], [-3.88, 3.92, 20.2], [-1.87, 6.07, 18.97], [-0.0, 4.06, 7.79], [2.03, 6.09, 7.39], [2.03, 6.08, 10.37], [-0.0, 4.06, 10.51], [-0.0, 4.06, 13.31], [-2.03, 2.03, 13.31], [2.0, 6.1, 16.16], [-0.02, 4.06, 16.21], [0.13, 3.86, 20.2], [2.04, 5.92, 18.97], [3.93, 4.16, 31.01], [-0.11, 4.19, 31.01], [-1.82, 2.26, 31.01], [1.79, 1.81, 31.01], [1.76, 4.08, 29.34], [-0.03, 6.35, 29.34], [2.0, 2.05, 29.12], [2.0, 6.11, 29.12], [-1.82, 4.08, 28.9], [-0.03, 1.82, 28.9], [-3.98, 4.0, 27.23], [0.05, 3.98, 27.23], [1.76, 5.9, 27.23], [2.21, 2.29, 27.23], [-0.03, 1.82, 25.56], [-1.82, 4.08, 25.56], [2.0, 6.11, 25.34], [2.0, 2.05, 25.34], [-0.03, 6.35, 25.13], [1.76, 4.08, 25.13], [3.93, 4.16, 23.46], [-0.11, 4.19, 23.46], [-1.82, 2.26, 23.46], [1.79, 1.81, 23.46], [1.76, 4.08, 21.79], [-0.03, 6.35, 21.79], [2.0, 2.05, 21.57], [2.0, 6.11, 21.57], [-1.82, 4.08, 21.35], [-0.03, 1.82, 21.35]], "relaxed_positions_A": [[-0.0, 8.12, 7.79], [-2.03, 6.09, 7.39], [-2.03, 6.08, 10.37], [-0.0, 8.12, 10.51], [0.0, 0.0, 13.31], [-2.03, 6.09, 13.31], [2.05, 2.03, 16.26], [0.02, -0.0, 16.18], [-3.77, 3.96, 20.13], [-1.8, 6.08, 18.95], [-0.0, 4.06, 7.79], [2.03, 6.09, 7.39], [2.03, 6.08, 10.37], [-0.0, 4.06, 10.51], [0.0, 4.06, 13.31], [-2.03, 2.03, 13.31], [2.03, 6.07, 16.26], [-0.0, 4.04, 16.18], [0.1, 3.76, 20.13], [2.04, 5.85, 18.95], [3.89, 4.2, 31.11], [-0.15, 4.23, 31.11], [-1.86, 2.3, 31.11], [1.75, 1.85, 31.11], [1.72, 4.12, 29.44], [-0.07, 6.39, 29.44], [1.96, 2.09, 29.22], [1.96, 6.15, 29.22], [-1.86, 4.12, 29.01], [-0.07, 1.86, 29.01], [-4.02, 4.04, 27.34], [0.01, 4.02, 27.34], [1.72, 5.94, 27.34], [2.17, 2.33, 27.34], [-0.05, 1.95, 25.64], [-1.95, 4.1, 25.64], [1.96, 6.14, 25.39], [1.97, 2.09, 25.39], [-0.06, 6.29, 25.19], [1.82, 4.11, 25.19], [3.92, 4.24, 23.63], [-0.19, 4.19, 23.63], [-1.75, 2.24, 23.46], [1.81, 1.74, 23.46], [1.47, 4.06, 21.76], [-0.01, 6.64, 21.76], [2.07, 2.08, 21.51], [1.97, 6.04, 21.51], [-1.69, 4.05, 21.28], [0.0, 1.68, 21.28]], "largest_force_eV_per_A": 0.056}, "run_times": ["structure search with the learned potential PET-MAD and D3 (50 atoms): 82 s on 16 vCPUs (AMD EPYC).", "r²SCAN+rVV10 relaxation of a slab in our DFT code, 3 runs (20 to 50 atoms): 55 to 503 s each on 16 vCPUs (AMD EPYC, Intel Xeon).", "r²SCAN+rVV10 single point of a slab in our DFT code, 3 runs (20 to 50 atoms): 19 to 149 s each on 16 vCPUs (AMD EPYC, Intel Xeon)."]}